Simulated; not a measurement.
{"title": "On bare bixbyite Y₂O₃(111), GeCl₄ converts the oxide: one Y atom leaves with Cl ligands, and the rest of the reagent stays", "sort": "conversion", "process": "A model of a step in thermal atomic layer etching. Materials and reagents are varied systematically, so this pair needn't be a known or workable etch.", "surface": "bare bixbyite Y₂O₃(111). The reacting atom is one of the top Y atoms, chosen for its low coordination. It starts with 5 O as neighbours.", "notation": "Each energy is that of its equation's right side less the left, so it's negative where energy is released. What isn't in square brackets is a gas.", "series": [{"series": "On oxides, GeCl₄ converts the oxide: a metal atom leaves with Cl ligands, and the rest of the reagent stays", "what_changes": "the surface", "here": "bare bixbyite Y₂O₃(111)"}, {"series": "On the (111) face of a bixbyite oxide, GeCl₄ converts the oxide: a metal atom leaves with Cl ligands, and the rest of the reagent stays", "what_changes": "the compound", "here": "Y₂O₃"}, {"series": "On bare bixbyite Y₂O₃(111), a reagent converts the oxide: one Y atom leaves with Cl ligands, and the rest of the reagent stays", "what_changes": "the reagent", "here": "GeCl₄"}, {"series": "On bare bixbyite Y₂O₃(111), MCl₄ converts the oxide: one Y atom leaves with Cl ligands, and the rest of the reagent stays", "what_changes": "the central atom M", "here": "Ge"}], "method": {"slab": "The slab was cut from the bulk crystal, with 3 trilayers, of which the lowest is held. Its back is bare and relaxed. For this record DFT relaxed all but the 40 held atoms of the slab's 120 (Y₄₈O₇₂), in a periodic cell of 14.97 by 14.97 Å at 120° (1.94 nm²) that is 27.5 Å high.", "dft": "Plane-wave PAW DFT in our DFT code, with a cutoff of 570 eV (around which the plane waves fade out), the Γ point alone, Gaussian smearing of 0.02 eV and a dipole correction. Each gas is one molecule in a box, at the same cutoff. Structures were converged on r²SCAN+rVV10's own forces, to 0.03 eV/Å unless a doubt says otherwise, by our optimiser, in which a learned potential only chooses the next point. Each energy is then a single point with a search for lower electronic states, magnetic ones included. The values in HSE06-D3(BJ), rev-vdW-DF2, RPBE and ωB97M-V are such single points on r²SCAN+rVV10's structures, and not those methods' own minima or saddles. RPBE has no dispersion term, so can put a state that dispersion binds, as it does a large adsorbed molecule, far too high.", "search": "Each changed surface was searched with the potential PET-MAD-S 1.6, learned from r²SCAN without spin, with D3(BJ) added, in 432 relaxations from random starts, short hot dynamics, ligands placed anew and hops of anions. Only forms in which every ligand is whole and bonded to some metal atom or the new centre, and no other metal atom has moved by over 1.6 Å, were counted. Those counts include a deeper search, from new starts and with more moves of anions, for the surface with 1 Ge in place of its Y atom, and 1 Cl adsorbed. Molecules' shapes and spins were searched with the learned potential OrbMol-v2. DFT relaxed the lowest one or few of each, and its own lowest is given. A lower form may exist."}, "known_errors": ["This sort of step hasn't been checked against measurements on surfaces.", "A search with twice the effort and another seed led DFT to a form of one of the changed surfaces over 0.1 eV lower in 11 of 46 repeated cases (by up to 1.33 eV). Those repeats were made without any deeper search. On halides, slabs with 1.5 to 2.1 times the atoms changed 12 cases' energies by 0.076 eV on average (2.1% of their mean size), and by at most 0.22. VASP, on the same structures and where it found the same total moments, changed 26 cases' energies by 0.035 eV on average (1.3% of their mean size), and by at most 0.18. A finer k-mesh changed 24 cases' energies by 0.007 eV on average (0.2% of their mean size), and by at most 0.08.", "With two or more ligands on the atom, one search alone can miss a far lower form. ", "Molecules and crystals passed our check of the changes between like cases, against measured or tabulated enthalpies, which include the vibrations that these energies lack. r²SCAN+rVV10's mean errors, with their shares of the enthalpies' mean size, were 0.17 eV (5%) for 19 sublimations of halides, 0.10 eV (9%) for 13 gaseous dimers and adducts, 0.31 eV (33%) for 9 gas reactions that each exchange two to four F for Cl (half of it from InF₃ alone) and 0.33 eV (35%) for 4 reactions that form gaseous acetylacetonates. In the first two groups its values mostly lie above the enthalpies. On r²SCAN+rVV10's structures the four shares were 4, 8, 50 and 52% in HSE06-D3(BJ); 11, 10, 39 and 46% in rev-vdW-DF2; 43, 42, 41 and 53% in RPBE; 4, 5, 35 and 24% in ωB97M-V.", "Energies are electronic ones, extrapolated to no smearing, with no zero-point, thermal or entropy terms and no spin–orbit coupling. They hold for this slab and coverage, and the slab's size wasn't varied for this case.", "These are differences between minima. No barrier was calculated, nor any decomposition of the ligands, and each gas is the one written molecule, though some would condense or form larger ones.", "A conversion counts from the free reagent and the bare surface, so it includes the binding of all that stays. The merely adsorbed reagent may lie far lower, so a negative value doesn't show that the oxide is etched."], "values": [{"quantity": "energy of the conversion", "definition": "[the starting surface] + GeCl₄ → [the surface with 1 Ge in place of its Y atom, and 1 Cl adsorbed] + YCl₃", "eV": {"r²SCAN+rVV10": -0.68, "HSE06-D3(BJ)": -0.58, "rev-vdW-DF2": -0.39, "RPBE": -0.5, "ωB97M-V": -0.79}, "agreement": "The 4 methods with dispersion agree on the sign, and span 0.40 eV, or 59% of r²SCAN+rVV10's value. RPBE, without dispersion, has the same sign as r²SCAN+rVV10."}], "states": {"about": "All of these are r²SCAN+rVV10's, unless a key names another method. An atom's number is its place in the cell, and a bonded neighbour is any atom within about 1.3 times the sum of the covalent radii. A slab's gap and edges are those of the whole thin slab at its k-points, surface states and underside included, so they aren't the material's own. Where a molecule has no bound empty level, its LUMO is a state of its box. The dipole is the whole cell's, and is positive where its positive end is on top. Numbers differ from state to state. Positions are those of the reacting atom, its ligands and their bonded neighbours, or of the atoms around a vacancy, with the vacuum along +z.", "each": [{"state": "the starting surface", "formula": "Y₄₈O₇₂", "bonded_neighbours_Å": {"Y106": "O115 2.18, O80 2.20, O111 2.24, O109 2.24, O88 2.40"}, "bonds_that_tie_it_to_the_surface_Å": {"Y106": [2.18, 2.2, 2.24, 2.24, 2.4]}, "bader_charges_e": {"Y106": 2.19}, "gap_eV": {"r²SCAN+rVV10": 3.51, "HSE06-D3(BJ)": 4.38}, "band_edges_from_the_vacuum_eV": {"r²SCAN+rVV10": {"highest_filled": -5.7, "lowest_empty": -2.19}, "HSE06-D3(BJ)": {"highest_filled": -6.37, "lowest_empty": -1.99}}, "dipole_e_Å": 0.0, "positions_Å": "O80 9.28 3.36 11.06; O88 9.46 0.75 12.39; Y106 9.36 3.00 13.22; O109 7.29 2.23 13.59; O111 9.39 5.20 13.59; O115 11.37 2.33 13.72"}, {"state": "GeCl₄", "formula": "GeCl₄", "bonded_neighbours_Å": {"Ge1": "Cl5 2.11, Cl3 2.11, Cl4 2.11, Cl2 2.11"}, "bader_charges_e": {"Ge1": 1.98, "Cl5": -0.49}}, {"state": "the surface with 1 Ge in place of its Y atom, and 1 Cl adsorbed", "formula": "Y₄₇GeO₇₂Cl", "bonded_neighbours_Å": {"Ge120": "O114 1.77, O108 1.80, O110 1.81, O80 1.83"}, "bonds_that_tie_it_to_the_surface_Å": {"Ge120": [1.77, 1.8, 1.81, 1.83]}, "ligands'_bonds_to_metal_atoms_Å": ["Cl: Cl121–Y97 3.00, Cl121–Y99 2.85, Cl121–Y103 2.88"], "bader_charges_e": {"Ge120": 2.41, "Cl121": -0.81}, "gap_eV": {"r²SCAN+rVV10": 3.45, "HSE06-D3(BJ)": 4.3}, "band_edges_from_the_vacuum_eV": {"r²SCAN+rVV10": {"highest_filled": -5.88, "lowest_empty": -2.43}, "HSE06-D3(BJ)": {"highest_filled": -6.54, "lowest_empty": -2.23}}, "dipole_e_Å": -0.3, "positions_Å": "O80 9.28 3.35 11.14; Y97 9.69 -3.32 12.89; Y99 7.61 -0.02 13.04; Y103 11.41 0.13 13.21; O108 7.77 2.48 13.38; O110 9.35 4.98 13.39; O114 10.94 2.57 13.39; Ge120 9.35 3.22 12.96; Cl121 9.45 -1.12 14.92"}, {"state": "YCl₃", "formula": "YCl₃", "bonded_neighbours_Å": {"Y1": "Cl3 2.44, Cl4 2.44, Cl2 2.44"}, "bader_charges_e": {"Y1": 2.15, "Cl2": -0.72, "Cl3": -0.72, "Cl4": -0.72}, "homo_lumo_gap_eV": {"r²SCAN+rVV10": 4.84, "HSE06-D3(BJ)": 5.5}, "positions_Å": "Y1 7.62 8.11 7.67; Cl2 9.96 8.35 7.01; Cl3 6.05 7.00 6.18; Cl4 6.86 9.00 9.81"}]}, "run_times": ["r²SCAN+rVV10 relaxation in our DFT code, with the learned potential PET-MAD choosing the steps, 2 runs (120 to 121 atoms): 65 to 109 s each on 16 vCPUs (AMD EPYC, Intel Xeon).", "r²SCAN+rVV10 single point in our DFT code, with a search for lower electronic states, 2 runs (120 to 121 atoms): 196 to 198 s each on 16 vCPUs (AMD EPYC).", "search for low forms with the learned potential PET-MAD and D3(BJ), 4 runs (121 to 122 atoms): 1,667 to 3,201 s each on 16 vCPUs (AMD EPYC).", "search for low forms with the learned potential PET-MAD and D3(BJ) (120 atoms): 2,345 s on 32 vCPUs (AMD EPYC).", "rev-vdW-DF2 single point in our DFT code, with a search for lower electronic states, 2 runs (120 to 121 atoms): 75 to 118 s each on 16 vCPUs (AMD EPYC, AMD EPYC 9755).", "RPBE single point in our DFT code, with a search for lower electronic states, 2 runs (120 to 121 atoms): 60 to 87 s each on 16 vCPUs (AMD EPYC, AMD EPYC 9755).", "HSE06-D3(BJ) single point in our DFT code, with a search for lower electronic states (120 atoms): 18 s on one H200.", "ωB97M-V single point in our DFT code, with a search for lower electronic states (120 atoms): 44 s on one H200.", "search for a molecule's low forms with the learned potential OrbMol-v2, 2 runs (4 to 5 atoms): 9 to 20 s each on 8 vCPUs (AMD EPYC).", "r²SCAN+rVV10 relaxation of a molecule in our DFT code, with the learned potential OrbMol-v2 choosing the steps, 2 runs (4 to 5 atoms): 15 to 17 s each on 16 vCPUs (AMD EPYC).", "r²SCAN+rVV10 single point of a molecule in our DFT code, with a search for lower electronic states, 2 runs (4 to 5 atoms): 31 to 63 s each on 8 vCPUs (AMD EPYC, Intel Xeon).", "rev-vdW-DF2 single point of a molecule in our DFT code, with a search for lower electronic states, 2 runs (4 to 5 atoms): 21 to 49 s each on 8 vCPUs (AMD EPYC).", "RPBE single point of a molecule in our DFT code, with a search for lower electronic states, 2 runs (4 to 5 atoms): 11 to 13 s each on 8 vCPUs (AMD EPYC, Intel Xeon).", "HSE06-D3(BJ) single point of a molecule in our DFT code, with a search for lower electronic states (5 atoms): 8 s on one H200.", "ωB97M-V single point of a molecule in our DFT code, with a search for lower electronic states (5 atoms): 21 s on one H200.", "HSE06-D3(BJ) single point in our DFT code, with a search for lower electronic states (121 atoms): 29 s on one H100.", "ωB97M-V single point in our DFT code, with a search for lower electronic states (121 atoms): 79 s on one H100.", "HSE06-D3(BJ) single point of a molecule in our DFT code, with a search for lower electronic states (4 atoms): 29 s on 8 vCPUs (Intel Xeon).", "ωB97M-V single point of a molecule in our DFT code, with a search for lower electronic states (4 atoms): 134 s on 8 vCPUs (AMD EPYC)."]}